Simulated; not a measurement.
{"formula": "Ca2InOsO6", "space_group": "P2_1/c", "property": "phonon spectrum", "method": {"name": "harmonic phonons by finite displacements in r²SCAN", "program": "The DFT code for the forces and phonopy 4.13 for the interpolation, with our own scripts for the force constants and sums", "known_error": "In our tests of r²SCAN on magnetic insulators, mostly with a U, the highest optical frequency at Γ, without any longitudinal shift, was typically 1% from the measured one and at worst 35% (17 crystals), and the entropy, which lacks the spins' part, up to 22% too low (4)."}, "notes": ["The force constants are from frozen waves at 8 distinct wavevectors, on a superlattice that is at least 10 Å across.", "Its magnetic state has less symmetry than its space group, as has any distortion that comes with it, which can split modes, and where it makes two kinds of one named point, the softer is listed.", "The LO–TO splitting is from Born charges and ε∞ found by perturbation theory with PBEsol+U, on the crystal as relaxed in PBEsol+U, with a U of 2.5 eV on Os, so the longitudinal modes and the highest frequency are less sure than the rest.", "The sums over the modes are given whether or not the crystal survives to each temperature, and leave out anharmonicity, thermal expansion and the spins' part.", "An instability between the calculated wavevectors could be missed, as could a weak one to a uniform strain.", "The Debye temperature is that of a Debye spectrum with the same mean frequency, and can lie far from the usual one, which rests on the sound waves.", "The dispersion's lines are in the reciprocal axes of the conventional cell, and run from Γ up to the wave that doubles the primitive cell. A point with * is interpolated, which is least sure for the lowest branches, and can make a real mode imaginary. At ζ = 0 the longitudinal modes have their shift for that direction. The moments make some equivalent directions unlike. Each line is only one of those, and its indices don't say which.", "Wavevectors q are in the reciprocal axes of the conventional cell.", "The values leave out spin–orbit coupling.", "The remaining notes are on the crystal's structure and ground state.", "With spin–orbit coupling a gap in r²SCAN is usually too narrow, so it needn't be nearer the real one than the gap without.", "The magnetic orders were compared without spin–orbit coupling, which is strong on Os, and can change which is lowest.", "r²SCAN can choose the wrong magnetic order, or give one to a crystal that really has none."], "caution": "The crystal's structure or ground state is in some doubt; see the notes after the results.", "values": {"has_imaginary_modes": false, "highest_frequency_cm-1": 754, "optical_frequencies_at_gamma_cm-1": [90, 103, 122, 137, 141, 157, 158, 159, 163, 163, 183, 185, 187, 192, 204, 208, 212, 220, 224, 227, 232, 258, 258, 258, 265, 277, 279, 296, 302, 303, 319, 332, 358, 366, 370, 379, 386, 401, 417, 420, 423, 424, 427, 451, 454, 556, 562, 571, 576, 579, 584, 584, 590, 591, 694, 737, 754], "frequencies_at_zone_boundary_cm-1": {"q = (0, 0, 1/2)": [62, 62, 71, 71, 120, 120, 126, 126, 154, 154, 172, 172, 178, 178, 184, 184, 194, 194, 203, 204, 221, 221, 237, 238, 263, 264, 268, 268, 283, 283, 290, 290, 320, 321, 343, 345, 370, 370, 387, 387, 418, 418, 421, 421, 440, 440, 451, 452, 560, 561, 574, 574, 582, 583, 592, 592, 704, 704, 748, 748], "q = (1/2, 0, 1/2)": [83, 83, 97, 97, 120, 120, 124, 124, 134, 134, 137, 137, 165, 165, 188, 188, 199, 199, 219, 219, 227, 227, 236, 236, 248, 249, 261, 262, 286, 286, 293, 294, 330, 331, 344, 347, 370, 370, 389, 389, 397, 397, 416, 416, 450, 450, 470, 470, 513, 513, 573, 573, 587, 587, 614, 615, 710, 710, 746, 746], "q = (1/2, 1/2, 1/2)": [88, 89, 92, 92, 122, 122, 129, 129, 137, 137, 138, 138, 156, 157, 183, 183, 192, 192, 196, 197, 224, 224, 226, 227, 240, 240, 262, 262, 300, 300, 318, 318, 329, 330, 357, 357, 364, 365, 395, 396, 398, 399, 417, 418, 454, 454, 455, 455, 567, 568, 574, 575, 579, 579, 594, 595, 697, 698, 732, 736], "q = (0, 1/2, 0)": [89, 89, 93, 94, 120, 120, 124, 124, 144, 144, 161, 161, 164, 164, 169, 169, 189, 189, 210, 211, 222, 222, 239, 240, 258, 259, 265, 266, 273, 274, 311, 312, 322, 322, 350, 352, 372, 372, 402, 402, 411, 411, 412, 413, 432, 432, 460, 460, 522, 522, 570, 570, 580, 581, 625, 625, 713, 713, 741, 741], "q = (1/2, 0, 0)": [90, 93, 103, 104, 108, 110, 111, 122, 131, 135, 138, 144, 177, 181, 190, 193, 196, 197, 203, 206, 228, 229, 238, 239, 246, 260, 262, 263, 275, 289, 300, 302, 316, 330, 341, 353, 372, 375, 381, 391, 398, 405, 411, 416, 444, 458, 472, 474, 506, 515, 519, 524, 608, 611, 615, 629, 713, 716, 748, 749], "q = (0, 1/2, 1/2)": [94, 94, 95, 95, 111, 112, 120, 121, 133, 134, 142, 142, 181, 181, 195, 195, 207, 207, 207, 208, 223, 224, 232, 232, 250, 250, 264, 264, 274, 274, 317, 319, 319, 320, 348, 351, 380, 380, 383, 384, 408, 408, 417, 417, 443, 444, 457, 457, 508, 508, 523, 524, 614, 615, 626, 626, 717, 718, 743, 743], "q = (1/2, 1/2, 0)": [98, 99, 104, 104, 117, 117, 124, 125, 129, 129, 139, 139, 151, 152, 172, 174, 189, 189, 213, 213, 218, 218, 227, 227, 252, 253, 266, 267, 299, 300, 328, 328, 328, 329, 341, 343, 367, 367, 395, 395, 400, 401, 417, 418, 445, 445, 462, 462, 539, 539, 572, 572, 587, 588, 607, 608, 704, 705, 735, 736]}, "dispersion_cm-1": {"(ζ, 0, 0)": {"ζ = 0": [0, 0, 0, 90, 105, 122, 137, 142, 157, 158, 159, 163, 174, 183, 185, 187, 192, 206, 208, 220, 224, 227, 232, 238, 258, 258, 262, 265, 279, 283, 296, 303, 303, 319, 332, 365, 366, 370, 379, 387, 417, 420, 423, 423, 427, 451, 454, 462, 557, 562, 571, 579, 584, 584, 587, 590, 694, 700, 737, 754], "ζ = 1/4*": [50, 63, 93, 101, 107, 114, 126, 127, 136, 138, 154, 157, 167, 183, 185, 188, 193, 204, 209, 212, 221, 224, 242, 242, 259, 260, 265, 266, 267, 281, 295, 302, 314, 322, 342, 353, 370, 372, 381, 386, 406, 413, 418, 418, 438, 457, 462, 468, 527, 529, 546, 560, 595, 600, 604, 614, 703, 710, 744, 751], "ζ = 1/2": [90, 93, 103, 104, 108, 110, 111, 122, 131, 135, 138, 144, 177, 181, 190, 193, 196, 197, 203, 206, 228, 229, 238, 239, 246, 260, 262, 263, 275, 289, 300, 302, 316, 330, 341, 353, 372, 375, 381, 391, 398, 405, 411, 416, 444, 458, 472, 474, 506, 515, 519, 524, 608, 611, 615, 629, 713, 716, 748, 749]}, "(0, ζ, 0)": {"ζ = 0": [0, 0, 0, 90, 103, 122, 139, 141, 157, 158, 159, 163, 163, 183, 187, 190, 192, 204, 208, 212, 224, 224, 227, 243, 258, 258, 258, 265, 277, 280, 299, 303, 303, 319, 358, 366, 370, 379, 385, 387, 401, 417, 423, 424, 426, 427, 451, 466, 556, 571, 576, 579, 582, 584, 590, 591, 694, 698, 737, 754], "ζ = 1/4*": [51, 51, 92, 102, 110, 114, 130, 132, 146, 154, 157, 160, 160, 169, 180, 186, 190, 198, 205, 212, 223, 225, 230, 242, 253, 254, 271, 272, 275, 281, 303, 307, 315, 316, 353, 354, 372, 376, 393, 397, 403, 415, 418, 422, 427, 429, 456, 464, 540, 542, 562, 574, 578, 582, 615, 618, 702, 704, 737, 751], "ζ = 1/2": [89, 89, 93, 94, 120, 120, 124, 124, 144, 144, 161, 161, 164, 164, 169, 169, 189, 189, 210, 211, 222, 222, 239, 240, 258, 259, 265, 266, 273, 274, 311, 312, 322, 322, 350, 352, 372, 372, 402, 402, 411, 411, 412, 413, 432, 432, 460, 460, 522, 522, 570, 570, 580, 581, 625, 625, 713, 713, 741, 741]}, "(0, 0, ζ)": {"ζ = 0": [0, 0, 0, 90, 107, 122, 137, 143, 157, 158, 159, 163, 172, 183, 185, 187, 194, 208, 212, 220, 224, 227, 232, 236, 258, 258, 265, 270, 278, 279, 296, 303, 305, 319, 332, 361, 366, 370, 379, 401, 417, 420, 422, 423, 427, 444, 451, 454, 560, 562, 571, 579, 584, 584, 588, 590, 694, 697, 737, 754], "ζ = 1/4*": [33, 37, 67, 84, 97, 119, 138, 142, 145, 163, 163, 170, 175, 183, 185, 189, 193, 194, 206, 207, 224, 227, 228, 252, 252, 262, 264, 272, 279, 280, 293, 296, 313, 322, 334, 356, 367, 372, 379, 397, 416, 420, 422, 422, 431, 447, 448, 454, 560, 561, 571, 578, 583, 583, 590, 591, 699, 701, 741, 753], "ζ = 1/2": [62, 62, 71, 71, 120, 120, 126, 126, 154, 154, 172, 172, 178, 178, 184, 184, 194, 194, 203, 204, 221, 221, 237, 238, 263, 264, 268, 268, 283, 283, 290, 290, 320, 321, 343, 345, 370, 370, 387, 387, 418, 418, 421, 421, 440, 440, 451, 452, 560, 561, 574, 574, 582, 583, 592, 592, 704, 704, 748, 748]}}, "density_of_states": {"bin_width_cm-1": 40, "percent_of_modes": [0, 2, 8, 11, 9, 10, 9, 7, 6, 7, 7, 6, 1, 4, 5, 3, 0, 3, 3]}, "mean_frequency_cm-1": 331, "mean_frequency_by_element_cm-1": {"Ca": 212, "In": 180, "Os": 195, "O": 418}, "debye_temperature_of_the_mean_frequency_K": 635, "widest_gap_cm-1": 65, "branch_groups": [{"branches": 48, "range_cm-1": [0, 477], "kinetic_energy_percent": {"O": 51, "Ca": 25, "In": 12, "Os": 12}}, {"branches": 8, "range_cm-1": [506, 629], "kinetic_energy_percent": {"O": 96}}, {"branches": 2, "range_cm-1": [694, 718], "kinetic_energy_percent": {"O": 95}}, {"branches": 2, "range_cm-1": [732, 754], "kinetic_energy_percent": {"O": 99}}], "zero_point_energy_meV_per_atom": 61.6, "vibrational_free_energy_meV_per_atom": {"50 K": 61, "100 K": 60, "200 K": 51, "298 K": 33, "600 K": -57, "1000 K": -232}, "vibrational_entropy_J_per_K_mol_atoms": {"50 K": 1.1, "100 K": 4.8, "200 K": 13.2, "298 K": 20.4, "600 K": 35.7, "1000 K": 47.9}, "isochoric_heat_capacity_J_per_K_mol_atoms": {"50 K": 2.8, "100 K": 8.4, "200 K": 16.0, "298 K": 19.8, "600 K": 23.4, "1000 K": 24.3}, "isochoric_specific_heat_at_298_K_J_per_g_K": 0.411, "mean_on_site_force_constant_N_per_m": {"Ca": 123, "In": 272, "Os": 622, "O": 193}, "rms_displacement_along_one_axis_at_298_K_Å": {"Ca": 0.083, "In": 0.062, "Os": 0.053, "O": 0.084}, "rms_displacement_along_one_axis_at_0_K_Å": {"Ca": 0.048, "In": 0.032, "Os": 0.025, "O": 0.057}, "rms_displacement_by_axis_at_298_K_Å": {"Ca": {"a": 0.083, "b": 0.077, "c": 0.087}, "In": {"a": 0.063, "b": 0.06, "c": 0.065}, "Os": {"a": 0.053, "b": 0.051, "c": 0.053}, "O": {"a": 0.082, "b": 0.082, "c": 0.085}}}, "structure": {"cell": {"a": 5.476, "b": 5.691, "c": 9.564, "beta": 124.81}, "sites": [["Ca", "4e", 0.2646, 0.0584, 0.7487], ["In", "2a", 0, 0, 0], ["Os", "2d", 0.5, 0, 0.5], ["O", "4e", 0.1559, 0.0402, 0.2623], ["O", "4e", 0.2607, 0.6887, 0.0523], ["O", "4e", 0.376, 0.2128, 0.0588]], "relaxed_in": "r²SCAN", "starting_structure": "a calculated one from the Materials Project"}, "ground_state": {"method": "r²SCAN", "program": "dft", "energy_above_hull_meV_per_atom": 0, "magnetic_order": "antiferromagnetic"}, "notes_on_the_results": {"notes": ["The optical frequencies at Γ are without the shift of the longitudinal modes, which takes none above the highest.", "The zone's boundary is listed only where a wave doubles the cell. The softest mode there has 39% of its kinetic energy on Os, 26% on In, 20% on O and 15% on Ca, and moves the atoms mostly along a.", "The forces are those of its calculated antiferromagnetic order at 0 K.", "The remaining notes are on the crystal's structure and ground state.", "The ground state's band edges weren't searched for again with spin–orbit coupling, so its gap with that may be too wide.", "Without a U, the gap in r²SCAN of a compound with moments on an open d shell can be several times too narrow."]}, "run_times": {"this_property": ["r²SCAN single point, 289 runs (spin-polarised): from 26 s (40 atoms, 4×4×4 k-mesh) to 97 s (80 atoms, 32 k-points) on 16 vCPUs (AMD EPYC), summing to 5.0 h.", "PBEsol+U single point, 2 runs (40 atoms, spin-polarised): 52 s (24 k-points) and 84 s (90 k-points) on 4 vCPUs.", "PBEsol+U relaxation (40 atoms, 24 k-points, spin-polarised, 5 steps): 24 s on 16 vCPUs (AMD EPYC).", "PBEsol+U single point with band energies (40 atoms, 90 k-points, bands at 93 k-points, spin-polarised): 58 s on 16 vCPUs (AMD EPYC 9R45).", "PBEsol+U single point with band energies (40 atoms, 90 k-points, bands at 33 k-points, spin-polarised): 3.0 min on 4 vCPUs (Intel Xeon 6975P-C).", "PBEsol+U DFPT permittivity and Born charges with their ground state (40 atoms, 48 k-points, 4×4×4 k-mesh for the field's response in a reduced basis, spin-polarised): 7.6 min on one H100 GPU.", "phonopy, phonon spectrum and thermal properties from given force constants (20 atoms): 9 s on 4 vCPUs (AMD EPYC).", "phonopy, phonon density of states from given force constants (20 atoms): 4 s on 4 vCPUs (AMD EPYC).", "phonopy, phonon dispersion from given force constants (20 atoms): 2 s on 4 vCPUs (AMD EPYC).", "Together these used 81 vCPU-hours and 7.6 min of an H100."]}}